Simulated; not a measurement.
{"series": "Guests on Si's site in HfSiO4 (I4_1/amd)", "what_changes": "the guest", "about": "These values are gathered from the members' own records, and the series may have further members that aren't given here. A pair of members is compared in the methods that have both. The methods disagree on it if two put it in opposite orders, each by more than any stated margin, and it's otherwise too close to tell if one is within that margin. Signs are counted likewise. A percentage is null where the mean size is within the margin. Agreement between methods doesn't show that they're right.", "quantities": [{"quantity": "the donor level, at which it stops being positive, in eV below the conduction-band bottom", "methods_and_checks": ["Each member is one guest atom in a supercell at one k-point, corrected for the cell's size, and usually by a larger cell in r²SCAN, which in narrow gaps has four. With VASP its structures were searched for in PBEsol and relaxed in r²SCAN, with rVV10 where that is named. The hybrids HSE06 and DD-RSH-CAM, in our DFT code, start mainly from those and from each other's, and r²SCAN's levels are set against HSE06's band edges, so the three aren't independent. Spin–orbit coupling is left out. Where an element has several sites, members may be on different ones. A value that isn't settled is left out, and the members' own records have further doubts. On 104 measured levels r²SCAN was 14% of the gap off on average, which passed our mark. It missed on 3d metals on a site and in Ge. On 105 measured levels HSE06 was 13% of the gap off on average, which passed our mark. It missed on 3d metals on a site, on interstitials and in Ge. On 98 measured levels DD-RSH-CAM was 16% of the gap off on average, which passed our mark. It missed on 3d metals on a site, on interstitials, in Ge, on single acceptors, on interstitial hydrogen and on 3d metals. The tests of the method as it's run here weren't blind: the calculation, and our rules for which values count, were refined after results on those cases had been seen, though nothing was fitted to them. In earlier blind tests against measurement, all three passed our mark on hydrogen and missed it on single donors, and r²SCAN passed it on 3d metals and missed it on single acceptors. A level in the gap is never negative, so the tally of signs says nothing here."], "members": [{"member": "Be", "note": "None is counted, though there may be one, in r²SCAN. It isn't settled in HSE06 and DD-RSH-CAM."}, {"member": "B", "note": "It isn't settled in r²SCAN. It was also given starting structures that our other runs suggested, which other members may have lacked.", "HSE06": 6.2, "DD-RSH-CAM": 6.76}, {"member": "C", "note": "None is counted, though there may be one, in r²SCAN. It isn't settled in HSE06 and DD-RSH-CAM."}, {"member": "Na", "r²SCAN": 5.51, "HSE06": 5.46, "DD-RSH-CAM": 6.11}, {"member": "Mg", "note": "It is (+1/−2) in HSE06. It is (+1/−1) in DD-RSH-CAM. It isn't settled in r²SCAN.", "HSE06": 5.54, "DD-RSH-CAM": 6.15}, {"member": "Al", "note": "It is (+3/−1) in HSE06 and DD-RSH-CAM. It isn't settled in r²SCAN. In DD-RSH-CAM a state came from a start with a further trapped hole, which r²SCAN wasn't given. It was also given starting structures that our other runs suggested, which other members may have lacked.", "HSE06": 6.32, "DD-RSH-CAM": 6.85}, {"member": "P", "note": "It is (+1/−1) in each method. It was also given starting structures that our other runs suggested, which other members may have lacked.", "r²SCAN": 1.61, "HSE06": 1.51, "DD-RSH-CAM": 1.95}, {"member": "K", "r²SCAN": 4.94, "HSE06": 4.84, "DD-RSH-CAM": 5.66}, {"member": "Ti", "note": "It is (+2/0) in HSE06. None is counted, though there may be one, in r²SCAN. It isn't settled in DD-RSH-CAM. It has no larger supercell.", "HSE06": 7.13}, {"member": "V", "r²SCAN": 3.72, "HSE06": 4.02, "DD-RSH-CAM": 5.32}, {"member": "Mn", "note": "It has no larger supercell.", "r²SCAN": 5.04, "HSE06": 5.49, "DD-RSH-CAM": 7.1}, {"member": "Fe", "note": "It is (+1/−1) in DD-RSH-CAM. It has no larger supercell.", "r²SCAN": 5.62, "HSE06": 6.09, "DD-RSH-CAM": 7.12}, {"member": "Co", "note": "It is (+3/0) in HSE06. It isn't settled in DD-RSH-CAM.", "r²SCAN": 6.08, "HSE06": 6.44}, {"member": "Ni", "note": "It has no larger supercell.", "r²SCAN": 6.19, "HSE06": 6.75, "DD-RSH-CAM": 7.16}, {"member": "Cu", "r²SCAN": 6.44, "HSE06": 6.75, "DD-RSH-CAM": 6.76}, {"member": "Zn", "note": "None is counted, though there may be one, in r²SCAN. It isn't settled in HSE06 and DD-RSH-CAM."}, {"member": "Ge", "note": "None was found in r²SCAN. It isn't settled in HSE06 and DD-RSH-CAM."}, {"member": "As", "note": "It is (+1/−1) in each method.", "r²SCAN": 2.93, "HSE06": 2.76, "DD-RSH-CAM": 3.13}, {"member": "Nb", "r²SCAN": 2.4, "HSE06": 2.43, "DD-RSH-CAM": 3.17}, {"member": "Mo", "r²SCAN": 3.46, "HSE06": 3.56, "DD-RSH-CAM": 4.48}, {"member": "Ru", "r²SCAN": 4.62, "HSE06": 4.79, "DD-RSH-CAM": 5.72}, {"member": "Rh", "note": "It has no larger supercell. It was also given starting structures that our other runs suggested, which other members may have lacked.", "r²SCAN": 5.32, "HSE06": 5.53, "DD-RSH-CAM": 6.47}, {"member": "Pd", "r²SCAN": 5.81, "HSE06": 6.14, "DD-RSH-CAM": 7.02}, {"member": "Ag", "note": "It is (+1/−1) in HSE06 and DD-RSH-CAM. HSE06 isn't given the part of the larger supercell's change that it has already gained.", "r²SCAN": 6.03, "HSE06": 5.52, "DD-RSH-CAM": 5.99}, {"member": "Cd", "note": "It is (+1/−1) in HSE06. It is (+1/−2) in DD-RSH-CAM. It isn't settled in r²SCAN.", "HSE06": 5.18, "DD-RSH-CAM": 5.79}, {"member": "Sn", "note": "None was found in r²SCAN. It isn't settled in HSE06 and DD-RSH-CAM."}, {"member": "Sb", "r²SCAN": 3.49, "HSE06": 3.29, "DD-RSH-CAM": 3.75}, {"member": "Ba", "r²SCAN": 5.67, "HSE06": 5.63, "DD-RSH-CAM": 6.1}, {"member": "La", "note": "It isn't settled in r²SCAN.", "HSE06": 5.11, "DD-RSH-CAM": 5.69}, {"member": "Ce", "note": "It is (+2/0) in HSE06. It rests on a trapped carrier's orbital in r²SCAN.", "r²SCAN": 5.93, "HSE06": 6.08, "DD-RSH-CAM": 6.58}, {"member": "Gd", "note": "It isn't settled in r²SCAN. Its 4f electrons are held in the core.", "HSE06": 5.48, "DD-RSH-CAM": 6.1}, {"member": "Ta", "r²SCAN": 2.05, "HSE06": 1.98, "DD-RSH-CAM": 2.65}, {"member": "W", "r²SCAN": 2.9, "HSE06": 2.83, "DD-RSH-CAM": 3.66}, {"member": "Re", "note": "It has no larger supercell.", "r²SCAN": 3.5, "HSE06": 3.51, "DD-RSH-CAM": 4.34}, {"member": "Ir", "note": "It has no larger supercell.", "r²SCAN": 4.96, "HSE06": 5.04, "DD-RSH-CAM": 5.9}, {"member": "Pt", "r²SCAN": 5.46, "HSE06": 5.7, "DD-RSH-CAM": 6.52}, {"member": "Au", "note": "In DD-RSH-CAM a state came from a start with a further trapped hole, which r²SCAN wasn't given.", "r²SCAN": 5.77, "HSE06": 6.07, "DD-RSH-CAM": 7.09}, {"member": "Pb", "note": "It rests on a trapped carrier's orbital in r²SCAN. It isn't settled in HSE06 and DD-RSH-CAM. At a charge of +4 the larger supercell gave no usable energy for its lowest state.", "r²SCAN": 6.4}, {"member": "Bi", "note": "It isn't settled in r²SCAN.", "HSE06": 4.6, "DD-RSH-CAM": 5.09}], "agreement": {"margin": 0.05, "all methods": {"on_each_member's_sign": {"agree": 32, "disagree": 0}, "on_each_pair's_order": {"agree": 419, "disagree": 41, "too_close_to_tell": 29}}, "DD-RSH-CAM against HSE06": {"on_each_member's_sign": {"agree": 31, "disagree": 0}, "on_each_pair's_order": {"agree": 411, "disagree": 23, "too_close_to_tell": 31}, "mean_difference": 0.709, "mean_absolute_difference_as_percent_of_the_mean_size": 14.6, "mean_absolute_difference_in_changes_between_members_as_percent_of_their_mean_size": 20.6}, "r²SCAN against HSE06": {"on_each_member's_sign": {"agree": 25, "disagree": 0}, "on_each_pair's_order": {"agree": 272, "disagree": 9, "too_close_to_tell": 19}, "mean_difference": -0.11, "mean_absolute_difference_as_percent_of_the_mean_size": 4.6, "mean_absolute_difference_in_changes_between_members_as_percent_of_their_mean_size": 15.9}}}, {"quantity": "the acceptor level, at which it turns negative, in eV above the valence-band top", "methods_and_checks": ["Each member is one guest atom in a supercell at one k-point, corrected for the cell's size, and usually by a larger cell in r²SCAN, which in narrow gaps has four. With VASP its structures were searched for in PBEsol and relaxed in r²SCAN, with rVV10 where that is named. The hybrids HSE06 and DD-RSH-CAM, in our DFT code, start mainly from those and from each other's, and r²SCAN's levels are set against HSE06's band edges, so the three aren't independent. Spin–orbit coupling is left out. Where an element has several sites, members may be on different ones. A value that isn't settled is left out, and the members' own records have further doubts. On 104 measured levels r²SCAN was 14% of the gap off on average, which passed our mark. It missed on 3d metals on a site and in Ge. On 105 measured levels HSE06 was 13% of the gap off on average, which passed our mark. It missed on 3d metals on a site, on interstitials and in Ge. On 98 measured levels DD-RSH-CAM was 16% of the gap off on average, which passed our mark. It missed on 3d metals on a site, on interstitials, in Ge, on single acceptors, on interstitial hydrogen and on 3d metals. The tests of the method as it's run here weren't blind: the calculation, and our rules for which values count, were refined after results on those cases had been seen, though nothing was fitted to them. In earlier blind tests against measurement, all three passed our mark on hydrogen and missed it on single donors, and r²SCAN passed it on 3d metals and missed it on single acceptors. A level in the gap is never negative, so the tally of signs says nothing here."], "members": [{"member": "Be", "note": "None is counted, though there may be one, in r²SCAN.", "HSE06": 1.23, "DD-RSH-CAM": 2.57}, {"member": "B", "note": "It rests on a trapped carrier's orbital in r²SCAN. It was also given starting structures that our other runs suggested, which other members may have lacked.", "r²SCAN": 1.56, "HSE06": 1.17, "DD-RSH-CAM": 2.52}, {"member": "C", "note": "It is (0/−2) in each method.", "r²SCAN": 5.43, "HSE06": 5.61, "DD-RSH-CAM": 6.75}, {"member": "Na", "note": "It is (0/−2) in r²SCAN and DD-RSH-CAM. It is (0/−3) in HSE06.", "r²SCAN": 2.44, "HSE06": 2.64, "DD-RSH-CAM": 3.68}, {"member": "Mg", "note": "It is (+1/−2) in HSE06. It is (+1/−1) in DD-RSH-CAM. It isn't settled in r²SCAN.", "HSE06": 1.7, "DD-RSH-CAM": 2.75}, {"member": "Al", "note": "It is (+3/−1) in HSE06 and DD-RSH-CAM. It rests on a trapped carrier's orbital in r²SCAN. In DD-RSH-CAM a state came from a start with a further trapped hole, which r²SCAN wasn't given. It was also given starting structures that our other runs suggested, which other members may have lacked.", "r²SCAN": 1.17, "HSE06": 0.93, "DD-RSH-CAM": 2.04}, {"member": "P", "note": "It is (+1/−1) in each method. It was also given starting structures that our other runs suggested, which other members may have lacked.", "r²SCAN": 5.64, "HSE06": 5.74, "DD-RSH-CAM": 6.94}, {"member": "K", "r²SCAN": 2.41, "HSE06": 2.5, "DD-RSH-CAM": 3.51}, {"member": "Ti", "note": "It has no larger supercell.", "r²SCAN": 5.73, "HSE06": 5.59, "DD-RSH-CAM": 6.31}, {"member": "V", "r²SCAN": 4.39, "HSE06": 4.25, "DD-RSH-CAM": 4.71}, {"member": "Mn", "note": "It has no larger supercell.", "r²SCAN": 3.41, "HSE06": 3.05, "DD-RSH-CAM": 3.18}, {"member": "Fe", "note": "It is (+1/−1) in DD-RSH-CAM. It has no larger supercell.", "r²SCAN": 2.41, "HSE06": 1.96, "DD-RSH-CAM": 1.77}, {"member": "Co", "note": "It isn't settled in DD-RSH-CAM.", "r²SCAN": 2.64, "HSE06": 2.09}, {"member": "Ni", "note": "It has no larger supercell.", "r²SCAN": 1.83, "HSE06": 1.28, "DD-RSH-CAM": 2.11}, {"member": "Cu", "r²SCAN": 1.7, "HSE06": 1.25, "DD-RSH-CAM": 2.23}, {"member": "Ga", "note": "It rests on a trapped carrier's orbital in r²SCAN. It isn't settled in HSE06 and DD-RSH-CAM. In HSE06 and DD-RSH-CAM a state came from a start with a further trapped hole, which r²SCAN wasn't given. It was also given starting structures that our other runs suggested, which other members may have lacked.", "r²SCAN": 1.2}, {"member": "Ge", "note": "It is (0/−2) in r²SCAN and DD-RSH-CAM. It isn't settled in HSE06.", "r²SCAN": 5.92, "DD-RSH-CAM": 7.43}, {"member": "As", "note": "It is (+1/−1) in each method.", "r²SCAN": 4.31, "HSE06": 4.48, "DD-RSH-CAM": 5.76}, {"member": "Y", "note": "It rests on a trapped carrier's orbital in r²SCAN. It was also given starting structures that our other runs suggested, which other members may have lacked.", "r²SCAN": 2.22, "HSE06": 1.71, "DD-RSH-CAM": 2.67}, {"member": "Zr", "note": "It is (0/−2) in r²SCAN and HSE06. At a charge of +4 the larger supercell gave no usable energy for its lowest state.", "r²SCAN": 6.5, "HSE06": 6.6, "DD-RSH-CAM": 7.78}, {"member": "Nb", "r²SCAN": 5.75, "HSE06": 5.79, "DD-RSH-CAM": 6.71}, {"member": "Mo", "r²SCAN": 5.23, "HSE06": 5.14, "DD-RSH-CAM": 6.04}, {"member": "Ru", "r²SCAN": 3.88, "HSE06": 3.8, "DD-RSH-CAM": 4.62}, {"member": "Rh", "note": "It has no larger supercell. It was also given starting structures that our other runs suggested, which other members may have lacked.", "r²SCAN": 3.42, "HSE06": 3.26, "DD-RSH-CAM": 4.1}, {"member": "Pd", "r²SCAN": 2.57, "HSE06": 2.34, "DD-RSH-CAM": 2.99}, {"member": "Ag", "note": "It is (+1/−1) in HSE06 and DD-RSH-CAM. HSE06 isn't given the part of the larger supercell's change that it has already gained.", "r²SCAN": 1.91, "HSE06": 1.72, "DD-RSH-CAM": 2.9}, {"member": "Cd", "note": "It is (+1/−1) in HSE06. It is (+1/−2) in DD-RSH-CAM. It isn't settled in r²SCAN.", "HSE06": 2.06, "DD-RSH-CAM": 3.11}, {"member": "In", "note": "It rests on a trapped carrier's orbital in r²SCAN. It isn't settled in HSE06 and DD-RSH-CAM. It was also given starting structures that our other runs suggested, which other members may have lacked.", "r²SCAN": 1.37}, {"member": "Sn", "note": "It is (0/−2) in r²SCAN and DD-RSH-CAM. It isn't settled in HSE06.", "r²SCAN": 5.36, "DD-RSH-CAM": 6.72}, {"member": "Sb", "r²SCAN": 3.93, "HSE06": 3.96, "DD-RSH-CAM": 5.18}, {"member": "Ba", "note": "It is (0/−2) in HSE06 and DD-RSH-CAM. It isn't settled in r²SCAN.", "HSE06": 3.07, "DD-RSH-CAM": 4.19}, {"member": "La", "note": "It rests on a trapped carrier's orbital in r²SCAN.", "r²SCAN": 2.55, "HSE06": 2.21, "DD-RSH-CAM": 3.3}, {"member": "Ce", "r²SCAN": 4.93, "HSE06": 4.79, "DD-RSH-CAM": 5.79}, {"member": "Gd", "note": "It rests on a trapped carrier's orbital in r²SCAN. Its 4f electrons are held in the core.", "r²SCAN": 2.32, "HSE06": 1.92, "DD-RSH-CAM": 3.0}, {"member": "Er", "note": "It rests on a trapped carrier's orbital in r²SCAN. Its 4f electrons are held in the core. It was also given starting structures that our other runs suggested, which other members may have lacked.", "r²SCAN": 2.08, "HSE06": 1.64, "DD-RSH-CAM": 2.64}, {"member": "Ta", "note": "It is (0/−2) in r²SCAN. It is (0/−3) in HSE06.", "r²SCAN": 6.26, "HSE06": 6.34, "DD-RSH-CAM": 7.46}, {"member": "W", "r²SCAN": 5.53, "HSE06": 5.55, "DD-RSH-CAM": 6.51}, {"member": "Re", "note": "It has no larger supercell.", "r²SCAN": 5.11, "HSE06": 5.19, "DD-RSH-CAM": 6.28}, {"member": "Ir", "note": "It has no larger supercell.", "r²SCAN": 3.92, "HSE06": 3.85, "DD-RSH-CAM": 4.78}, {"member": "Pt", "r²SCAN": 3.31, "HSE06": 3.23, "DD-RSH-CAM": 4.05}, {"member": "Au", "note": "In DD-RSH-CAM a state came from a start with a further trapped hole, which r²SCAN wasn't given.", "r²SCAN": 2.3, "HSE06": 2.05, "DD-RSH-CAM": 3.02}, {"member": "Pb", "note": "It is (0/−2) in HSE06 and DD-RSH-CAM. At a charge of +4 the larger supercell gave no usable energy for its lowest state.", "r²SCAN": 4.2, "HSE06": 4.38, "DD-RSH-CAM": 5.58}, {"member": "Bi", "note": "It rests on a trapped carrier's orbital in r²SCAN.", "r²SCAN": 3.01, "HSE06": 3.07, "DD-RSH-CAM": 4.25}], "agreement": {"margin": 0.05, "all methods": {"on_each_member's_sign": {"agree": 41, "disagree": 0}, "on_each_pair's_order": {"agree": 731, "disagree": 47, "too_close_to_tell": 28}}, "HSE06 against DD-RSH-CAM": {"on_each_member's_sign": {"agree": 38, "disagree": 0}, "on_each_pair's_order": {"agree": 656, "disagree": 22, "too_close_to_tell": 25}, "mean_difference": -0.967, "mean_absolute_difference_as_percent_of_the_mean_size": 22.7, "mean_absolute_difference_in_changes_between_members_as_percent_of_their_mean_size": 14.9}, "r²SCAN against DD-RSH-CAM": {"on_each_member's_sign": {"agree": 36, "disagree": 0}, "on_each_pair's_order": {"agree": 573, "disagree": 37, "too_close_to_tell": 20}, "mean_difference": -0.852, "mean_absolute_difference_as_percent_of_the_mean_size": 19.6, "mean_absolute_difference_in_changes_between_members_as_percent_of_their_mean_size": 23.7}}}, {"quantity": "formation energy from the elements at 0 K, with the Fermi level in mid-gap, in eV", "methods_and_checks": ["The guest comes from its element at 0 K, and any atom that it replaces returns to its own, so no compound limits their chemical potentials. The Fermi level is in the middle of HSE06's gap, and each method has its own lowest charge there. The elements have r²SCAN's structures and magnetic orders in each method, but for weak moments and moves worth under 0.05 eV, and any change that r²SCAN found in a larger supercell is added in each. Unless it's noted otherwise, the r²SCAN and rev-vdW-DF2 values are VASP's, shifted by our DFT code's difference from it on single points in r²SCAN. The HSE06 value comes from the same code and supercells as its levels, with no dispersion forces. The rev-vdW-DF2 value comes from single points in VASP on r²SCAN's structures and spins, at each charge within 0.5 eV of the lowest in r²SCAN. HSE06's and rev-vdW-DF2's formation energies haven't been checked against measurements."], "members": [{"member": "Be", "r²SCAN": 2.14, "HSE06": 2.32, "rev-vdW-DF2": 1.81}, {"member": "B", "note": "It was also given starting structures that our other runs suggested, which other members may have lacked.", "r²SCAN": 2.0, "HSE06": 1.98, "rev-vdW-DF2": 1.56}, {"member": "C", "r²SCAN": 6.38, "HSE06": 6.12, "rev-vdW-DF2": 5.71}, {"member": "Na", "note": "The shift of VASP's values is 0.21 eV upwards.", "r²SCAN": 8.24, "HSE06": 8.5, "rev-vdW-DF2": 8.21}, {"member": "Mg", "note": "The shift of VASP's values is 0.22 eV upwards.", "r²SCAN": 3.26, "HSE06": 3.48, "rev-vdW-DF2": 3.23}, {"member": "Al", "note": "In DD-RSH-CAM a state came from a start with a further trapped hole, which r²SCAN wasn't given. It was also given starting structures that our other runs suggested, which other members may have lacked.", "r²SCAN": 0.3, "HSE06": 0.43, "rev-vdW-DF2": 0.32}, {"member": "P", "note": "It was also given starting structures that our other runs suggested, which other members may have lacked.", "r²SCAN": 1.97, "HSE06": 1.76, "rev-vdW-DF2": 2.05}, {"member": "K", "note": "The shift of VASP's values is 0.22 eV upwards.", "r²SCAN": 10.71, "HSE06": 11.12, "rev-vdW-DF2": 10.31}, {"member": "Sc", "note": "HSE06's value rests on elemental Sc, and a hybrid is poorly suited to a metal with partly filled d bands.", "r²SCAN": 1.01, "HSE06": 0.95, "rev-vdW-DF2": 1.02}, {"member": "Ti", "note": "HSE06's value rests on elemental Ti, and a hybrid is poorly suited to a metal with partly filled d bands. It has no larger supercell.", "r²SCAN": 0.23, "HSE06": 0.12, "rev-vdW-DF2": 0.27}, {"member": "V", "note": "The charge in mid-gap is 0 in r²SCAN, 0 in HSE06, +1 in rev-vdW-DF2. HSE06's value rests on elemental V, and a hybrid is poorly suited to a metal with partly filled d bands.", "r²SCAN": 2.28, "HSE06": 1.82, "rev-vdW-DF2": 2.32}, {"member": "Mn", "note": "The charge in mid-gap is −1 in r²SCAN, −1 in HSE06, 0 in rev-vdW-DF2. HSE06's value rests on elemental Mn, and a hybrid is poorly suited to a magnetic metal. It has no larger supercell.", "r²SCAN": 4.45, "HSE06": 4.24, "rev-vdW-DF2": 4.69}, {"member": "Fe", "note": "HSE06's value rests on elemental Fe, and a hybrid is poorly suited to a magnetic metal. It has no larger supercell.", "r²SCAN": 5.13, "HSE06": 4.6, "rev-vdW-DF2": 5.6}, {"member": "Co", "note": "HSE06's value rests on elemental Co, and a hybrid is poorly suited to a magnetic metal.", "r²SCAN": 6.4, "HSE06": 5.7, "rev-vdW-DF2": 6.89}, {"member": "Ni", "note": "The charge in mid-gap is −1 in r²SCAN, −2 in HSE06, −1 in rev-vdW-DF2. HSE06's value rests on elemental Ni, and a hybrid is poorly suited to a magnetic metal. It has no larger supercell.", "r²SCAN": 6.95, "HSE06": 6.5, "rev-vdW-DF2": 7.36}, {"member": "Cu", "r²SCAN": 8.08, "HSE06": 7.92, "rev-vdW-DF2": 8.1}, {"member": "Zn", "r²SCAN": 5.85, "HSE06": 5.96, "rev-vdW-DF2": 5.84}, {"member": "Ga", "note": "In HSE06 and DD-RSH-CAM a state came from a start with a further trapped hole, which r²SCAN wasn't given. It was also given starting structures that our other runs suggested, which other members may have lacked.", "r²SCAN": 3.66, "HSE06": 3.71, "rev-vdW-DF2": 3.67}, {"member": "Ge", "r²SCAN": 4.02, "rev-vdW-DF2": 4.05}, {"member": "As", "r²SCAN": 6.2, "HSE06": 6.01, "rev-vdW-DF2": 6.24}, {"member": "Y", "note": "HSE06's value rests on elemental Y, and a hybrid is poorly suited to a metal with partly filled d bands. It was also given starting structures that our other runs suggested, which other members may have lacked.", "r²SCAN": 2.9, "HSE06": 2.87, "rev-vdW-DF2": 2.93}, {"member": "Zr", "note": "HSE06's value rests on elemental Zr, and a hybrid is poorly suited to a metal with partly filled d bands. At a charge of +4 the larger supercell gave no usable energy for its lowest state.", "r²SCAN": 1.18, "HSE06": 1.13, "rev-vdW-DF2": 1.37}, {"member": "Nb", "note": "HSE06's value rests on elemental Nb, and a hybrid is poorly suited to a metal with partly filled d bands.", "r²SCAN": 2.52, "HSE06": 2.48, "rev-vdW-DF2": 2.65}, {"member": "Mo", "note": "HSE06's value rests on elemental Mo, and a hybrid is poorly suited to a metal with partly filled d bands.", "r²SCAN": 5.62, "HSE06": 5.66, "rev-vdW-DF2": 5.65}, {"member": "Ru", "note": "HSE06's value rests on elemental Ru, and a hybrid is poorly suited to a metal with partly filled d bands.", "r²SCAN": 8.94, "HSE06": 8.61, "rev-vdW-DF2": 8.92}, {"member": "Rh", "note": "HSE06's value rests on elemental Rh, and a hybrid is poorly suited to a metal with partly filled d bands. It has no larger supercell. It was also given starting structures that our other runs suggested, which other members may have lacked.", "r²SCAN": 9.62, "HSE06": 9.22, "rev-vdW-DF2": 9.55}, {"member": "Pd", "note": "HSE06's value rests on elemental Pd, and a hybrid is poorly suited to a metal with partly filled d bands.", "r²SCAN": 10.23, "HSE06": 10.18, "rev-vdW-DF2": 10.03}, {"member": "Ag", "note": "HSE06 isn't given the part of the larger supercell's change that it has already gained.", "r²SCAN": 10.89, "HSE06": 11.2, "rev-vdW-DF2": 10.64}, {"member": "Cd", "r²SCAN": 8.64, "HSE06": 8.89, "rev-vdW-DF2": 8.6}, {"member": "In", "note": "It was also given starting structures that our other runs suggested, which other members may have lacked.", "r²SCAN": 6.49, "HSE06": 6.67, "rev-vdW-DF2": 6.7}, {"member": "Sn", "r²SCAN": 6.3, "rev-vdW-DF2": 6.31}, {"member": "Sb", "note": "The charge in mid-gap is +1 in r²SCAN, 0 in rev-vdW-DF2.", "r²SCAN": 7.9, "rev-vdW-DF2": 7.92}, {"member": "Ba", "note": "The shift of VASP's values is 0.24 eV upwards.", "r²SCAN": 8.71, "HSE06": 8.91, "rev-vdW-DF2": 8.31}, {"member": "La", "note": "HSE06's value rests on elemental La, and a hybrid is poorly suited to a metal with partly filled d bands. The shift of VASP's values is 0.29 eV upwards.", "r²SCAN": 4.53, "HSE06": 4.62, "rev-vdW-DF2": 4.5}, {"member": "Ce", "note": "HSE06's value rests on elemental Ce, and a hybrid is poorly suited to a metal with partly filled d bands.", "r²SCAN": 2.71, "HSE06": 2.31, "rev-vdW-DF2": 2.81}, {"member": "Gd", "note": "The shift of VASP's values is 0.49 eV upwards. The 4f electrons of Gd are held in the core, in the metal too, which may move all these values alike by some tenths of an eV. Its 4f electrons are held in the core.", "r²SCAN": 3.48, "HSE06": 3.63, "rev-vdW-DF2": 3.61}, {"member": "Er", "note": "The shift of VASP's values is 0.61 eV upwards. The 4f electrons of Er are held in the core, in the metal too, which may move all these values alike by some tenths of an eV. Its 4f electrons are held in the core. It was also given starting structures that our other runs suggested, which other members may have lacked.", "r²SCAN": 2.78, "HSE06": 2.96, "rev-vdW-DF2": 3.08}, {"member": "Ta", "note": "HSE06's value rests on elemental Ta, and a hybrid is poorly suited to a metal with partly filled d bands.", "r²SCAN": 2.08, "HSE06": 2.13, "rev-vdW-DF2": 2.29}, {"member": "W", "note": "HSE06's value rests on elemental W, and a hybrid is poorly suited to a metal with partly filled d bands. The shift of VASP's values is 0.28 eV downwards.", "r²SCAN": 5.55, "HSE06": 5.71, "rev-vdW-DF2": 5.63}, {"member": "Re", "note": "HSE06's value rests on elemental Re, and a hybrid is poorly suited to a metal with partly filled d bands. The shift of VASP's values is 0.38 eV downwards. It has no larger supercell.", "r²SCAN": 7.8, "HSE06": 7.85, "rev-vdW-DF2": 7.97}, {"member": "Ir", "note": "HSE06's value rests on elemental Ir, and a hybrid is poorly suited to a metal with partly filled d bands. It has no larger supercell.", "r²SCAN": 10.28, "HSE06": 10.17, "rev-vdW-DF2": 10.22}, {"member": "Pt", "note": "HSE06's value rests on elemental Pt, and a hybrid is poorly suited to a metal with partly filled d bands.", "r²SCAN": 10.83, "HSE06": 10.74, "rev-vdW-DF2": 10.59}, {"member": "Au", "note": "In DD-RSH-CAM a state came from a start with a further trapped hole, which r²SCAN wasn't given.", "r²SCAN": 11.63, "HSE06": 11.85, "rev-vdW-DF2": 11.17}, {"member": "Pb", "note": "At a charge of +4 the larger supercell gave no usable energy for its lowest state.", "r²SCAN": 9.56, "rev-vdW-DF2": 9.55}, {"member": "Bi", "r²SCAN": 9.47, "HSE06": 9.65, "rev-vdW-DF2": 9.03}], "agreement": {"margin": 0.1, "all methods": {"on_each_member's_sign": {"agree": 45, "disagree": 0}, "on_each_pair's_order": {"agree": 942, "disagree": 20, "too_close_to_tell": 28}}, "rev-vdW-DF2 against r²SCAN": {"on_each_member's_sign": {"agree": 45, "disagree": 0}, "on_each_pair's_order": {"agree": 960, "disagree": 4, "too_close_to_tell": 26}, "mean_difference": -0.0138, "mean_absolute_difference_as_percent_of_the_mean_size": 2.9, "mean_absolute_difference_in_changes_between_members_as_percent_of_their_mean_size": 6.9}, "HSE06 against r²SCAN": {"on_each_member's_sign": {"agree": 41, "disagree": 0}, "on_each_pair's_order": {"agree": 787, "disagree": 11, "too_close_to_tell": 22}, "mean_difference": -0.0351, "mean_absolute_difference_as_percent_of_the_mean_size": 3.6, "mean_absolute_difference_in_changes_between_members_as_percent_of_their_mean_size": 7.3}}}, {"quantity": "its charge with the Fermi level in mid-gap", "methods_and_checks": ["Each member is one guest atom in a supercell at one k-point, corrected for the cell's size, and usually by a larger cell in r²SCAN, which in narrow gaps has four. With VASP its structures were searched for in PBEsol and relaxed in r²SCAN, with rVV10 where that is named. The hybrids HSE06 and DD-RSH-CAM, in our DFT code, start mainly from those and from each other's, and r²SCAN's levels are set against HSE06's band edges, so the three aren't independent. Spin–orbit coupling is left out. Where an element has several sites, members may be on different ones. A value that isn't settled is left out, and the members' own records have further doubts. On 104 measured levels r²SCAN was 14% of the gap off on average, which passed our mark. It missed on 3d metals on a site and in Ge. On 105 measured levels HSE06 was 13% of the gap off on average, which passed our mark. It missed on 3d metals on a site, on interstitials and in Ge. On 98 measured levels DD-RSH-CAM was 16% of the gap off on average, which passed our mark. It missed on 3d metals on a site, on interstitials, in Ge, on single acceptors, on interstitial hydrogen and on 3d metals. The tests of the method as it's run here weren't blind: the calculation, and our rules for which values count, were refined after results on those cases had been seen, though nothing was fitted to them. In earlier blind tests against measurement, all three passed our mark on hydrogen and missed it on single donors, and r²SCAN passed it on 3d metals and missed it on single acceptors. In the tallies, a charge of 0 or two equal charges count as too close to tell."], "members": [{"member": "Be", "r²SCAN": -2.0, "HSE06": -2.0, "DD-RSH-CAM": -2.0}, {"member": "B", "note": "It was also given starting structures that our other runs suggested, which other members may have lacked.", "r²SCAN": -1.0, "HSE06": -1.0, "DD-RSH-CAM": -1.0}, {"member": "C", "r²SCAN": 0.0, "HSE06": 0.0, "DD-RSH-CAM": 0.0}, {"member": "Na", "r²SCAN": -3.0, "HSE06": -3.0, "DD-RSH-CAM": -3.0}, {"member": "Mg", "r²SCAN": -2.0, "HSE06": -2.0, "DD-RSH-CAM": -2.0}, {"member": "Al", "note": "In DD-RSH-CAM a state came from a start with a further trapped hole, which r²SCAN wasn't given. It was also given starting structures that our other runs suggested, which other members may have lacked.", "r²SCAN": -1.0, "HSE06": -1.0, "DD-RSH-CAM": -1.0}, {"member": "P", "note": "It was also given starting structures that our other runs suggested, which other members may have lacked.", "r²SCAN": 1.0, "HSE06": 1.0, "DD-RSH-CAM": 1.0}, {"member": "K", "r²SCAN": -3.0, "HSE06": -3.0, "DD-RSH-CAM": -3.0}, {"member": "Sc", "r²SCAN": -1.0, "HSE06": -1.0, "DD-RSH-CAM": -1.0}, {"member": "Ti", "note": "It has no larger supercell.", "r²SCAN": 0.0, "HSE06": 0.0, "DD-RSH-CAM": 0.0}, {"member": "V", "r²SCAN": 0.0, "HSE06": 0.0, "DD-RSH-CAM": 0.0}, {"member": "Mn", "note": "It has no larger supercell.", "r²SCAN": -1.0, "HSE06": -1.0, "DD-RSH-CAM": -1.0}, {"member": "Fe", "note": "It has no larger supercell.", "r²SCAN": -1.0, "HSE06": -1.0, "DD-RSH-CAM": -1.0}, {"member": "Co", "r²SCAN": -1.0, "HSE06": -1.0}, {"member": "Ni", "note": "It has no larger supercell.", "r²SCAN": -1.0, "HSE06": -2.0, "DD-RSH-CAM": -1.0}, {"member": "Cu", "r²SCAN": -2.0, "HSE06": -2.0, "DD-RSH-CAM": -2.0}, {"member": "Zn", "r²SCAN": -2.0, "HSE06": -2.0, "DD-RSH-CAM": -2.0}, {"member": "Ga", "note": "In HSE06 and DD-RSH-CAM a state came from a start with a further trapped hole, which r²SCAN wasn't given. It was also given starting structures that our other runs suggested, which other members may have lacked.", "r²SCAN": -1.0, "HSE06": -1.0, "DD-RSH-CAM": -1.0}, {"member": "Ge", "r²SCAN": 0.0, "DD-RSH-CAM": 0.0}, {"member": "As", "r²SCAN": 1.0, "HSE06": 1.0, "DD-RSH-CAM": 1.0}, {"member": "Y", "note": "It was also given starting structures that our other runs suggested, which other members may have lacked.", "r²SCAN": -1.0, "HSE06": -1.0, "DD-RSH-CAM": -1.0}, {"member": "Zr", "note": "At a charge of +4 the larger supercell gave no usable energy for its lowest state.", "r²SCAN": 0.0, "HSE06": 0.0, "DD-RSH-CAM": 0.0}, {"member": "Nb", "r²SCAN": 1.0, "HSE06": 1.0, "DD-RSH-CAM": 1.0}, {"member": "Mo", "r²SCAN": 1.0, "HSE06": 1.0, "DD-RSH-CAM": 0.0}, {"member": "Ru", "r²SCAN": 0.0, "HSE06": 0.0, "DD-RSH-CAM": 0.0}, {"member": "Rh", "note": "It has no larger supercell. It was also given starting structures that our other runs suggested, which other members may have lacked.", "r²SCAN": -1.0, "HSE06": -1.0, "DD-RSH-CAM": -1.0}, {"member": "Pd", "r²SCAN": -1.0, "HSE06": -1.0, "DD-RSH-CAM": -1.0}, {"member": "Ag", "note": "HSE06 isn't given the part of the larger supercell's change that it has already gained.", "r²SCAN": -2.0, "HSE06": -2.0, "DD-RSH-CAM": -2.0}, {"member": "Cd", "r²SCAN": -2.0, "HSE06": -2.0, "DD-RSH-CAM": -2.0}, {"member": "In", "note": "It was also given starting structures that our other runs suggested, which other members may have lacked.", "r²SCAN": -1.0, "HSE06": -1.0, "DD-RSH-CAM": -1.0}, {"member": "Sn", "r²SCAN": 0.0, "DD-RSH-CAM": 0.0}, {"member": "Sb", "r²SCAN": 1.0}, {"member": "Ba", "r²SCAN": -2.0, "HSE06": -2.0, "DD-RSH-CAM": -2.0}, {"member": "La", "r²SCAN": -1.0, "HSE06": -1.0, "DD-RSH-CAM": -1.0}, {"member": "Ce", "r²SCAN": 0.0, "HSE06": 0.0, "DD-RSH-CAM": 0.0}, {"member": "Gd", "note": "Its 4f electrons are held in the core.", "r²SCAN": -1.0, "HSE06": -1.0, "DD-RSH-CAM": -1.0}, {"member": "Er", "note": "Its 4f electrons are held in the core. It was also given starting structures that our other runs suggested, which other members may have lacked.", "r²SCAN": -1.0, "HSE06": -1.0, "DD-RSH-CAM": -1.0}, {"member": "Ta", "r²SCAN": 1.0, "HSE06": 1.0, "DD-RSH-CAM": 1.0}, {"member": "W", "r²SCAN": 1.0, "HSE06": 1.0, "DD-RSH-CAM": 1.0}, {"member": "Re", "note": "It has no larger supercell.", "r²SCAN": 1.0, "HSE06": 1.0, "DD-RSH-CAM": 1.0}, {"member": "Ir", "note": "It has no larger supercell.", "r²SCAN": 0.0, "HSE06": 0.0, "DD-RSH-CAM": 0.0}, {"member": "Pt", "r²SCAN": -1.0, "HSE06": -1.0, "DD-RSH-CAM": -1.0}, {"member": "Au", "note": "In DD-RSH-CAM a state came from a start with a further trapped hole, which r²SCAN wasn't given.", "r²SCAN": -1.0, "HSE06": -1.0, "DD-RSH-CAM": -1.0}, {"member": "Pb", "note": "At a charge of +4 the larger supercell gave no usable energy for its lowest state.", "r²SCAN": 0.0, "DD-RSH-CAM": 0.0}, {"member": "Bi", "r²SCAN": -1.0, "HSE06": -1.0, "DD-RSH-CAM": -1.0}], "agreement": {"all methods": {"on_each_member's_sign": {"agree": 33, "disagree": 0, "too_close_to_tell": 11}, "on_each_pair's_order": {"agree": 685, "disagree": 0, "too_close_to_tell": 258}}, "DD-RSH-CAM against r²SCAN": {"on_each_member's_sign": {"agree": 32, "disagree": 0, "too_close_to_tell": 11}, "on_each_pair's_order": {"agree": 669, "disagree": 0, "too_close_to_tell": 234}, "mean_difference": -0.0233, "mean_absolute_difference_as_percent_of_the_mean_size": 2.3, "mean_absolute_difference_in_changes_between_members_as_percent_of_their_mean_size": 3.9}, "HSE06 against r²SCAN": {"on_each_member's_sign": {"agree": 34, "disagree": 0, "too_close_to_tell": 7}, "on_each_pair's_order": {"agree": 596, "disagree": 0, "too_close_to_tell": 224}, "mean_difference": -0.0244, "mean_absolute_difference_as_percent_of_the_mean_size": 2.2, "mean_absolute_difference_in_changes_between_members_as_percent_of_their_mean_size": 4.1}}}, {"quantity": "the distance from the guest to its nearest atom at that charge, in Å", "methods_and_checks": ["It is VASP's, in the first supercell, after a search in PBEsol, and wasn't checked against measurement. Each functional relaxes from the last one's structure, and stops once it's predicted to gain under 8 meV more (16 in r²SCAN, after its first step), so distances may be a few hundredths of an Å off its own minimum, or still the last one's."], "members": [{"member": "Be", "r²SCAN": 1.63}, {"member": "B", "note": "It was also given starting structures that our other runs suggested, which other members may have lacked.", "r²SCAN": 1.49}, {"member": "C", "r²SCAN": 1.41}, {"member": "Na", "r²SCAN": 1.95}, {"member": "Mg", "r²SCAN": 1.84}, {"member": "Al", "note": "In DD-RSH-CAM a state came from a start with a further trapped hole, which r²SCAN wasn't given. It was also given starting structures that our other runs suggested, which other members may have lacked.", "r²SCAN": 1.73}, {"member": "P", "note": "It was also given starting structures that our other runs suggested, which other members may have lacked.", "r²SCAN": 1.54}, {"member": "K", "r²SCAN": 2.2}, {"member": "Sc", "r²SCAN": 1.89}, {"member": "Ti", "note": "It has no larger supercell.", "r²SCAN": 1.79}, {"member": "V", "r²SCAN": 1.77}, {"member": "Mn", "note": "It has no larger supercell.", "r²SCAN": 1.82}, {"member": "Fe", "note": "It has no larger supercell.", "r²SCAN": 1.82}, {"member": "Co", "r²SCAN": 1.8}, {"member": "Ni", "note": "It has no larger supercell.", "r²SCAN": 1.79}, {"member": "Cu", "r²SCAN": 1.84}, {"member": "Zn", "r²SCAN": 1.86}, {"member": "Ga", "note": "In HSE06 and DD-RSH-CAM a state came from a start with a further trapped hole, which r²SCAN wasn't given. It was also given starting structures that our other runs suggested, which other members may have lacked.", "r²SCAN": 1.79}, {"member": "Ge", "r²SCAN": 1.74}, {"member": "As", "r²SCAN": 1.68}, {"member": "Y", "note": "It was also given starting structures that our other runs suggested, which other members may have lacked.", "r²SCAN": 2.03}, {"member": "Zr", "note": "At a charge of +4 the larger supercell gave no usable energy for its lowest state.", "r²SCAN": 1.9}, {"member": "Nb", "r²SCAN": 1.82}, {"member": "Mo", "r²SCAN": 1.8}, {"member": "Ru", "r²SCAN": 1.84}, {"member": "Rh", "note": "It has no larger supercell. It was also given starting structures that our other runs suggested, which other members may have lacked.", "r²SCAN": 1.89}, {"member": "Pd", "r²SCAN": 1.89}, {"member": "Ag", "note": "HSE06 isn't given the part of the larger supercell's change that it has already gained.", "r²SCAN": 1.93}, {"member": "Cd", "r²SCAN": 1.96}, {"member": "In", "note": "It was also given starting structures that our other runs suggested, which other members may have lacked.", "r²SCAN": 1.93}, {"member": "Sn", "r²SCAN": 1.89}, {"member": "Sb", "r²SCAN": 1.83}, {"member": "Ba", "r²SCAN": 2.27}, {"member": "La", "r²SCAN": 2.14}, {"member": "Ce", "r²SCAN": 1.98}, {"member": "Gd", "note": "Its 4f electrons are held in the core.", "r²SCAN": 2.06}, {"member": "Er", "note": "Its 4f electrons are held in the core. It was also given starting structures that our other runs suggested, which other members may have lacked.", "r²SCAN": 1.99}, {"member": "Ta", "r²SCAN": 1.82}, {"member": "W", "r²SCAN": 1.81}, {"member": "Re", "note": "It has no larger supercell.", "r²SCAN": 1.8}, {"member": "Ir", "note": "It has no larger supercell.", "r²SCAN": 1.87}, {"member": "Pt", "r²SCAN": 1.93}, {"member": "Au", "note": "In DD-RSH-CAM a state came from a start with a further trapped hole, which r²SCAN wasn't given.", "r²SCAN": 1.96}, {"member": "Pb", "note": "At a charge of +4 the larger supercell gave no usable energy for its lowest state.", "r²SCAN": 1.93}, {"member": "Bi", "r²SCAN": 2.11}]}]}